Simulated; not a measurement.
{"formula": "Pd8Pt2Cu", "space_group": "C2/m", "property": "orbital make-up of the electronic states", "method": {"name": "r²SCAN, with Löwdin's projections of the states", "program": "our DFT code", "known_error": "In our tests on 61 crystals, our DFT code and VASP agreed within 0.05 eV on a centre and 1 point on a share nine times in ten, but another choice of orbitals often changes a share by 10 to 60% of itself, and typically moves a centre by 0.1 eV, or by 0.3 for an early metal's d and 0.7 for a metal's p."}, "notes": ["Our DFT code projects the states on free atoms' orbitals, made orthogonal by Löwdin's method, and our own script averages over energy, so counts and shares are approximate.", "A shell's centre is the mean energy of the middle 80% of its filled states, over all its element's atoms, and its marks are the means around their 10% and 90% points. Its count includes its share of the bonds, so a formally empty shell has one too.", "Energies are from the Fermi level, and states are counted down to −12 eV. A shell may have gaps between its marks, so its centre is a mean and needn't be a level. Weight in a distant band can pull a mark far out, and the centre too.", "Densities of states are of both spins, and are converged to about 5%, except beside narrow peaks and in dips. Those at the Fermi level are averaged over about 0.1 eV, so beside a steep edge they take in its tail.", "The rest of the states lies in shells that aren't named, such as most elements' outer s, or in no orbital, as between the atoms. Most metals' empty p shells aren't projected on, so their neighbours' counts and shares take in part of that weight.", "These states are calculated without spin–orbit coupling, which would split Pt 5d."], "caution": "The crystal's structure or ground state is in some doubt; see the notes after the results.", "values": {"filled_shells": {"Pd 4d": {"electrons_per_atom": 9.3, "centre_eV": -2.64, "lower_mark_eV": -4.8, "upper_mark_eV": -0.5}, "Pt 5d": {"electrons_per_atom": 8.9, "centre_eV": -3.07, "lower_mark_eV": -5.3, "upper_mark_eV": -0.5}, "Cu 3d": {"electrons_per_atom": 9.8, "centre_eV": -1.89, "lower_mark_eV": -3.5, "upper_mark_eV": -0.7}}, "states_at_the_fermi_level_per_eV_per_atom": 1.4, "mean_states_per_eV_per_atom_in_ranges_from_the_fermi_level": {"−1.5 to 0 eV": 1.78, "−0.3 to 0 eV": 1.76, "0 to 0.3 eV": 1.05, "0 to 1.5 eV": 0.45}, "shares_at_the_fermi_level_percent": {"Pd 4d": 71, "Pt 5d": 21, "Cu 3d": 3, "the rest": 5}, "states_at_the_fermi_level_per_eV_per_atom_of_its_element": {"Pd 4d": 1.37, "Pt 5d": 1.59, "Cu 3d": 0.41}}, "structure": {"cell": {"a": 14.025, "b": 3.895, "c": 6.133, "beta": 105.08}, "sites": [["Pd", "4i", 0.0894, 0, 0.4465], ["Pd", "4i", 0.18, 0, 0.9088], ["Pd", "4i", 0.3659, 0, 0.8236], ["Pd", "4i", 0.4559, 0, 0.2691], ["Pt", "4i", 0.2745, 0, 0.3664], ["Cu", "2a", 0, 0, 0]], "relaxed_in": "r²SCAN", "starting_structure": "a calculated one from the Alexandria database"}, "ground_state": {"method": "r²SCAN", "program": "our DFT code", "energy_above_hull_meV_per_atom": 16, "magnetic_order": "ferromagnetic", "kind_of_order_is_decided_in_this_method": false}, "notes_on_the_results": {"notes": ["Within 1.5 eV of the Fermi level the density of states, per eV and atom and averaged over about 0.1 eV, is highest (2.09) at the lower end of that range. Within 1.5 eV of the Fermi level it is lowest (0.23) at +1.45 eV.", "The remaining notes are on the crystal's structure and ground state.", "The magnetic order is undecided, since the lowest states are too close to rank with confidence. DFT often gives a metal weak moments that the real one lacks, so this one's may not be real.", "The moments vanish in a run with spin–orbit coupling, so the magnetic order that is given may exist only without it."]}, "run_times": {"this_property": ["Our DFT code, r²SCAN single point with density of states (11 atoms, 600 k-points, 3,564-point k-mesh for the density of states, spin-polarised): 4.2 min on 16 vCPUs (AMD EPYC)."]}}